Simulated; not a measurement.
{"formula": "SrMgSb2", "space_group": "P4/nmm", "property": "orbital make-up of the electronic states", "method": {"name": "r²SCAN+rVV10, with Löwdin's projections of the states", "program": "our DFT code", "known_error": "In our tests on 61 crystals, our DFT code and VASP agreed within 0.05 eV on a centre and 1 point on a share nine times in ten, but another choice of orbitals often changes a share by 10 to 60% of itself, and typically moves a centre by 0.1 eV, or by 0.3 for an early metal's d and 0.7 for a metal's p."}, "notes": ["Our DFT code projects the states on free atoms' orbitals, made orthogonal by Löwdin's method, and our own script averages over energy, so counts and shares are approximate.", "A shell's centre is the mean energy of the middle 80% of its filled states, over all its element's atoms, and its marks are the means around their 10% and 90% points. Its count includes its share of the bonds, so a formally empty shell has one too.", "Energies are from the Fermi level, and states are counted down to −17 eV. A shell may have gaps between its marks, so its centre is a mean and needn't be a level. Weight in a distant band can pull a mark far out, and the centre too.", "Densities of states are of both spins, and are converged to about 5%, except beside narrow peaks and in dips. Those at the Fermi level are averaged over about 0.1 eV, so beside a steep edge they take in its tail.", "The rest of the states lies in shells that aren't named, such as most elements' outer s, or in no orbital, as between the atoms. Most metals' empty p shells aren't projected on, so their neighbours' counts and shares take in part of that weight.", "The empty d shell of Sr is projected on for the shares, and not for the counts.", "The d shell of Sr is wide enough to take in part of the neighbours' states, so its weight at the Fermi level can be too high.", "These states are calculated without spin–orbit coupling, which would split Sb 5p."], "caution": "The crystal's structure or ground state is in some doubt; see the notes after the results.", "structure": {"origin_choice": 2, "cell": {"a": 4.472, "c": 11.857}, "sites": [["Sr", "2c", 0.25, 0.25, 0.2803], ["Mg", "2a", 0.75, 0.25, 0], ["Sb", "2b", 0.75, 0.25, 0.5], ["Sb", "2c", 0.25, 0.25, 0.8486]], "relaxed_in": "r²SCAN+rVV10", "starting_structure": "a calculated one from the Alexandria database"}, "values": {"filled_shells": {"Sb 5s": {"electrons_per_atom": 1.8, "centre_eV": -9.17, "lower_mark_eV": -10.4, "upper_mark_eV": -5.5}, "Sb 5p": {"electrons_per_atom": 4.3, "centre_eV": -2.39, "lower_mark_eV": -4.5, "upper_mark_eV": -0.9}}, "states_at_the_fermi_level_per_eV_per_atom": 0.18, "mean_states_per_eV_per_atom_in_ranges_from_the_fermi_level": {"−1.5 to 0 eV": 0.43, "−0.3 to 0 eV": 0.19, "0 to 0.3 eV": 0.094, "0 to 1.5 eV": 0.2}, "shares_at_the_fermi_level_percent": {"Sb 5p": 58, "Sr 4d": 35, "Sb 5s": 4, "the rest": 2}, "states_at_the_fermi_level_per_eV_per_atom_of_its_element": {"Sr 4d": 0.25, "Sb 5s": 0.014, "Sb 5p": 0.21}}, "ground_state": {"method": "r²SCAN+rVV10", "program": "our DFT code", "energy_above_hull_meV_per_atom": 27, "magnetic_order": "none"}, "notes_on_the_results": {"notes": ["Within 1.5 eV of the Fermi level the density of states, per eV and atom and averaged over about 0.1 eV, is highest (0.97) at the lower end of that range. Within 1.5 eV of the Fermi level it is lowest (0.088) at +0.10 eV.", "The remaining notes are on the crystal's structure and ground state.", "Another structure of this formula, one built by analogy in space group Pnma, lies 6 meV per atom below the crystal."]}, "run_times": {"this_property": ["Our DFT code, r²SCAN+rVV10 single point with density of states, 2 runs (8 atoms, 192 k-points, 1,350-point k-mesh for the density of states): 10 to 25 s each on 16 vCPUs.", "Of these, the runs added for the analysis of the shells (methods run: r²SCAN+rVV10) used 2.7 vCPU-minutes.", "Of these, the runs added for the analysis of the Fermi level (methods run: r²SCAN+rVV10) used 6.7 vCPU-minutes.", "A calculation may also rest on runs that weren't added for it."]}}